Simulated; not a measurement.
{"formula": "Cu2MgSnSe4", "space_group": "I-4", "property": "surface energy and band edges", "of": {"face": "(0 0 1)", "terminations": ["CuSn, with 2 Se at 1.46 Å beneath it as cut", "2 Se, with CuMg at 1.44 Å beneath it as cut"]}, "method": {"name": "r²SCAN on a slab", "program": "dft"}, "notes": ["The cut breaks 6.0 Cu–Se (2.43 Å) and 6.0 Sn–Se (2.58 Å) bonds per nm², for the two new faces together.", "The slab's two sides differ, so its energy and stress are their means, and any pair of numbers is in the order of the terminations.", "The slab is bare and stoichiometric. A learned potential (PET-OMat) chose its cut.", "The values leave out spin–orbit coupling.", "The remaining notes are on the crystal's structure and ground state.", "r²SCAN puts Cu's and Ag's filled d levels too high, so such a compound's gap is typically 0.6 to 1.1 eV too narrow, and can close."], "caution": "Some of these results are doubtful; see the notes after them.", "structure": {"cell": {"a": 5.754, "c": 11.597}, "sites": [["Cu", "2a", 0, 0, 0], ["Cu", "2c", 0, 0.5, 0.25], ["Mg", "2b", 0, 0, 0.5], ["Sn", "2d", 0, 0.5, 0.75], ["Se", "8g", 0.2267, 0.25, 0.1239]], "relaxed_in": "r²SCAN", "starting_structure": "a calculated one from the Open Quantum Materials Database", "slab": {"atoms": 32, "thickness_A": 23.2, "surface_cell": {"a": 5.75, "b": 5.75, "gamma": 90.0}}}, "values": {"mean_surface_energy_J_per_m2": null, "ionisation_energy_eV": null, "electron_affinity_eV": null}, "ground_state": {"method": "r²SCAN", "program": "dft", "energy_above_hull_meV_per_atom": 21, "magnetic_order": "none"}, "notes_on_the_results": {"notes": ["As cut, the slab seems to have an electric field inside, from a polar cut or from charge that passes between its sides, and it wasn't relaxed. Another termination of this face needn't have one. Such a field tilts a slab's levels, and makes its energy depend on its thickness. So its figures are unreliable, and none is given as a value."], "on_the_method": {"known_error": "None applies, since it gives no value."}}, "run_times": {"this_property": ["The learned potential PET-OMat, first guess at the structure, which DFT may not use (8 atoms): 13 s on 4 vCPUs (AMD EPYC).", "The learned potential PET-OMat, screening and relaxations of candidate slabs, 5 runs (at most 128 atoms): from 62 s (1 face) to 6.1 min (14 faces) on 16 vCPUs, summing to 13 min.", "r²SCAN single point, 30 runs: from 27 s (16 atoms, 84 k-points) to 6.2 min (64 atoms, 40 k-points, cell with vacuum) on 16 vCPUs (AMD EPYC), summing to 63 min.", "r²SCAN single point, 6 runs: from 25 s (8 atoms, 144 k-points) to 68 s (24 atoms, 9 k-points, cell with vacuum) on 4 vCPUs (AMD EPYC), summing to 4.5 min.", "r²SCAN relaxation in a fixed cell, 6 runs (cell with vacuum): from 57 s (24 atoms, 16 k-points, 8 steps) to 3.7 min (40 atoms, 36 k-points, 5 steps) on 16 vCPUs (AMD EPYC), summing to 14 min.", "HSE06 single point with band energies, 2 runs (8 atoms, 75 k-points): 30 s (bands at 1 k-point) and 1.9 min (bands at 3 k-points) on 16 vCPUs.", "HSE06 single point, 3 runs: from 23 s (8 atoms, 75 k-points) to 37 min (24 atoms, 16 k-points, cell with vacuum) on 16 vCPUs (AMD EPYC), summing to 49 min.", "r²SCAN single point with band energies, 2 runs (8 atoms, bands at 1 k-point): 11 s (75 k-points) and 15 s (5×5×5 k-mesh) on 4 vCPUs (AMD EPYC).", "Together these used 38 vCPU-hours.", "These runs were for 9 cuts of its faces together."]}}